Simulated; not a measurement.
{"formula": "CsKPdTe2", "space_group": "Imm2", "property": "band gap", "method": {"name": "HSE06, without phonons or spin–orbit coupling, but for the values that name the coupling", "program": "dft", "known_error": "In our tests on nine compounds of Pd, Pt or Ir without moments, none an oxide, fluoride or chloride, HSE06 missed the measured gap by 0.3 eV on average, either way."}, "notes": ["HSE06's band edges were sought on its k-mesh, at points where the ground state's bands lie at or near their edges, and where its own levels pointed to a narrower gap. So a place that symmetry doesn't fix is usually taken from those bands, and is only rough.", "The change that spin–orbit coupling makes to the gap is from HSE06 made self-consistent with it.", "Coordinates of k are in the reciprocal axes of the conventional cell."], "structure": {"cell": {"a": 4.038, "b": 8.17, "c": 10.712}, "sites": [["Cs", "2a", 0, 0, 0], ["K", "2a", 0, 0, 0.3978], ["Pd", "2b", 0, 0.5, 0.1945], ["Te", "4d", 0, 0.2125, 0.6938]], "relaxed_in": "r²SCAN+rVV10", "starting_structure": "a calculated one from the Open Quantum Materials Database"}, "values": {"band_gap_eV": 1.14, "gap_type": "indirect", "valence_top_at": "Γ", "conduction_bottom_at": "near k = (0.27, 0.52, 0)", "least_direct_gap_eV": 2.1, "least_direct_gap_at": "near k = (0.25, 0.5, 0)", "band_gap_with_spin_orbit_eV": 1.02, "least_direct_gap_with_spin_orbit_eV": 1.95}, "ground_state": {"method": "r²SCAN+rVV10", "program": "dft", "energy_above_hull_meV_per_atom": 21, "band_gap_eV": 0.81, "band_gap_with_spin_orbit_eV": 0.72, "magnetic_order": "none"}, "run_times": {"this_property": ["HSE06 single point with band energies, 2 runs (5 atoms): 10 s (24 k-points, bands at 2 k-points) and 14 s (128 k-points, bands at 3 k-points) on 16 vCPUs.", "HSE06 single point (5 atoms, 128 k-points): 9 s on 16 vCPUs (AMD EPYC).", "HSE06+SOC single point with band energies (5 atoms, 24 k-points, bands at 2 k-points): 27 s on 16 vCPUs (AMD EPYC).", "Together these used 16 vCPU-minutes."]}}